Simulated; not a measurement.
{"formula": "BaIr2AsP", "space_group": "I4mm", "property": "band gap", "method": {"name": "HSE06, without phonons or spin–orbit coupling", "program": "dft", "known_error": "In our tests HSE06 closed several narrow gaps, of up to 0.3 eV, and an optical one of 0.75 eV. A zero can also be false where the real crystal has a lower symmetry."}, "structure": {"cell": {"a": 4.007, "c": 12.931}, "sites": [["Ba", "2a", 0, 0, 0], ["Ir", "4b", 0, 0.5, 0.2368], ["As", "2a", 0, 0, 0.3499], ["P", "2a", 0, 0, 0.6434]], "relaxed_in": "r²SCAN", "starting_structure": "a calculated one from the Open Quantum Materials Database"}, "values": {"band_gap_eV": 0.0, "band_gap_with_spin_orbit_eV": null}, "ground_state": {"method": "r²SCAN", "program": "dft", "energy_above_hull_meV_per_atom": 6, "band_gap_eV": 0.0, "band_gap_with_spin_orbit_eV": 0.0, "magnetic_order": "none"}, "notes_on_the_results": {"notes": ["HSE06 with spin–orbit coupling wasn't run, since so plain a metal would have no gap with it either."]}, "run_times": {"this_property": ["HSE06 single point with band energies (5 atoms, 147 k-points, bands at 9 k-points): 19 s on 16 vCPUs (AMD EPYC)."]}}